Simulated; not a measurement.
{"formula": "TaNb6Ru", "space_group": "I4/mmm", "property": "Mössbauer parameters", "of": {"nucleus": "99Ru"}, "method": {"name": "r²SCAN", "program": "dft", "known_error": "In our tests its isomer shifts missed 11 measured ones by 0.06 mm/s on average, of a range of 1.9."}, "notes": ["The parameters are for atoms at rest. Velocities are for the γ ray of 89.4 keV. The coupling is eQVzz, for the excited level's tabulated quadrupole moment Q of +231 mb (Stone, IAEA, INDC(NDS)-0833, 2021).", "The isomer shift is against Ru metal, from the density at the nucleus by a straight line that is fitted to the measured shifts of 11 sites. Four of those are complex ions, which we calculated in salts of our own choice. We haven't compared this nucleus's calculated couplings with measured ones.", "Spin–orbit coupling is left out, which can move the gradients at and beside Ta. In our tests it moved some heavy elements' by next to nothing, and Bi's in Bi₂Se₃ by over half."], "values": {"sites": {"Ru": {"isomer_shift_mm_per_s": 0.04, "quadrupole_coupling_mm_per_s": 0.12, "Vzz_1e21_V_per_m2": 1.59, "asymmetry": 0, "Vzz_axis": "along c"}}}, "structure": {"cell": {"a": 4.606, "c": 13.072}, "sites": [["Ta", "2a", 0, 0, 0], ["Nb", "4e", 0, 0, 0.246], ["Nb", "8g", 0, 0.5, 0.1228], ["Ru", "2b", 0, 0, 0.5]], "relaxed_in": "r²SCAN", "starting_structure": "a calculated one from the Alexandria database"}, "ground_state": {"method": "r²SCAN", "program": "dft", "energy_above_hull_meV_per_atom": 29, "magnetic_order": "none"}, "notes_on_the_results": {"notes": ["By Löwdin's projections, Ru's d orbitals hold 7.23 electrons, and dxy + dx²−y² − (dxz + dyz)/2 − dz² is +0.01, with z along the axis of Vzz. These counts move charge from anions to cations, so they compare only between sites with like neighbours, and to about 0.03 electron. A positive imbalance makes Vzz more positive, but uneven p orbitals, which aren't counted, often outweigh it."]}, "run_times": {"this_property": ["r²SCAN single point with electric field gradients (8 atoms, 3,087 k-points): 10 s on 16 vCPUs (AMD EPYC).", "r²SCAN single point with electric field gradients (8 atoms, 1,600 k-points): 17 s on 4 vCPUs (AMD EPYC).", "r²SCAN single point (8 atoms, 800 k-points): 14 s on 4 vCPUs (AMD EPYC).", "Together these used 4.7 vCPU-minutes."]}}